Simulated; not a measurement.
{"formula": "Cu(IO3)2·2H2O", "space_group": "P2_1/c", "property": "one free layer's structure and bands, and the energy to peel it off the crystal", "method": {"name": "r²SCAN+rVV10, with HSE06 for the gap that is marked so", "program": "dft", "known_error": "Layers with moments or a Hubbard U are all but untested against measurement, and in our tests of r²SCAN+rVV10 on others its exfoliation energies lay within the wide scatter of measurements for three crystals and 35% under the one measurement for a fourth, the gaps of 11 monolayers were on average a fifth narrower than tunnelling spectra give on a substrate (which itself narrows them), and the ionisation energies of three dichalcogenides were within 0.15 eV of the usual values on a substrate, so that with the narrow gaps their affinities came out 0.4 to 0.6 eV too large, while wide-gap BN's ionisation energy was 1.5 eV too small. Those tests were all without HSE06."}, "notes": ["The layers touch through hydrogen atoms and may be held by hydrogen bonds, which hold none of the crystals in our tests.", "X lies along the layer's a, and Y along its b.", "The layer's other figures leave out spin–orbit coupling.", "The free layer keeps the order of spins that it has within the crystal, and no other was tried.", "The shortest contact between the crystal's layers is H–O.", "The layer was relaxed with about 14 Å of vacuum between its images, keeping its symmetry, and wasn't tested for distortions or unstable vibrations. Its cell is converged to about 0.3% by its stress, with any steps made between relaxations in fixed cells.", "The space group and the ground state are the bulk crystal's, as are the sizes of the errors in the later notes, though their warnings about the method hold for the layer too.", "The remaining notes are on the crystal's structure and ground state.", "Without a U, the gap in r²SCAN+rVV10 of a compound with moments on an open d shell can be several times too narrow.", "r²SCAN+rVV10 can choose the wrong magnetic order, or give one to a crystal that really has none."], "caution": "Some of these results are doubtful; see the notes after them.", "structure": {"free_layer": {"layer_group_in_its_standard_setting": "p2_1/b11", "cell": {"a": 4.619, "b": 11.302, "gamma": 90.0}, "columns": ["element", "x", "y", "height_Å", "moment_within_its_sphere_μB"], "atoms": [["Cu", 0.0, 0.0, 0.0, 0.71], ["Cu", 0.5, 0.5, 0.0, -0.71], ["H", 0.2179, 0.4766, -2.186, 0.0], ["H", 0.2821, 0.9766, -2.186, 0.0], ["H", 0.0743, 0.3943, -1.083, 0.0], ["H", 0.4257, 0.8943, -1.083, 0.0], ["H", 0.5743, 0.1057, 1.083, 0.0], ["H", 0.9257, 0.6057, 1.083, 0.0], ["H", 0.7179, 0.0234, 2.186, 0.0], ["H", 0.7821, 0.5234, 2.186, 0.0], ["I", 0.6603, 0.2306, -1.781, 0.0], ["I", 0.8397, 0.7306, -1.781, 0.0], ["I", 0.1603, 0.2694, 1.781, 0.0], ["I", 0.3397, 0.7694, 1.781, 0.0], ["O", 0.5931, 0.7689, -3.07, -0.01], ["O", 0.9069, 0.2689, -3.07, 0.01], ["O", 0.2387, 0.9299, -1.405, 0.03], ["O", 0.2613, 0.4299, -1.405, -0.03], ["O", 0.7154, 0.5805, -1.373, -0.05], ["O", 0.7846, 0.0805, -1.373, 0.05], ["O", 0.6947, 0.8233, -0.429, 0.0], ["O", 0.8053, 0.3233, -0.429, 0.0], ["O", 0.1947, 0.6767, 0.429, 0.0], ["O", 0.3053, 0.1767, 0.429, 0.0], ["O", 0.2154, 0.9195, 1.373, 0.05], ["O", 0.2846, 0.4195, 1.373, -0.05], ["O", 0.7387, 0.5701, 1.405, -0.03], ["O", 0.7613, 0.0701, 1.405, 0.03], ["O", 0.0931, 0.7311, 3.07, 0.01], ["O", 0.4069, 0.2311, 3.07, -0.01]], "relaxed_in": "r²SCAN+rVV10"}, "bulk_crystal": {"cell": {"a": 6.658, "b": 4.66, "c": 11.198, "beta": 103.77}, "sites": [["Cu", "2a", 0, 0, 0], ["H", "4e", 0.1818, 0.0803, 0.428], ["H", "4e", 0.3432, 0.2344, 0.54], ["I", "4e", 0.2612, 0.6243, 0.2666], ["O", "4e", 0.0704, 0.6945, 0.8348], ["O", "4e", 0.2113, 0.7131, 0.6148], ["O", "4e", 0.2245, 0.2317, 0.9676], ["O", "4e", 0.4781, 0.6511, 0.8408]], "relaxed_in": "r²SCAN+rVV10", "starting_structure": "a measured one from the Crystallography Open Database"}}, "values": {"exfoliation_energy_meV_per_Å2": 65.4, "exfoliation_energy_meV_per_atom": 114, "layer_band_gap_eV": 1.69, "layer_gap_is_direct": null, "layer_least_direct_gap_eV": 1.69, "layer_least_direct_gap_at": "S", "layer_band_gap_hse06_eV": 3.99, "layer_band_gap_with_spin_orbit_eV": 1.67, "layer_ionisation_energy_eV": 7.11, "layer_electron_affinity_eV": 5.42, "layer_magnetic_order": "antiferromagnetic", "layer_thickness_between_outermost_nuclei_Å": 6.14, "layer_strain_when_freed_percent": {"least": -0.9, "greatest": 0.9}, "layer_spacing_in_the_crystal_Å": 6.47, "shortest_contact_between_layers_Å": 1.61}, "ground_state": {"method": "r²SCAN+rVV10", "program": "dft", "energy_above_hull_meV_per_atom": 0, "magnetic_order": "antiferromagnetic", "kind_of_order_is_decided_in_this_method": false}, "notes_on_the_results": {"notes": ["The layer's gap comes out indirect, with its valence top at S and its conduction bottom at X, but by under 0.1 eV, too little for the method to settle.", "In HSE06, by the DFT code, at the same positions and without spin–orbit coupling, the layer's gap is 3.99 eV. The crystal's gap in HSE06 is 4.04 eV.", "In the DFT code's r²SCAN+rVV10, the layer's gap is 1.67 eV with spin–orbit coupling and 1.69 eV without. The run with the coupling was started with the spins along the layer's normal.", "Another pattern of opposed spins may be lower in the crystal.", "The remaining notes are on the crystal's structure and ground state.", "The magnetic order is undecided, since the lowest states are too close to rank with confidence.", "The gap depends on the order: in r²SCAN+rVV10 and on the same k-points, another state, with a net moment of 1.0 μB per formula unit, has a gap that is 0.09 eV narrower."]}, "run_times": {"this_property": ["r²SCAN+rVV10 single point, 23 runs (30 atoms, spin-polarised): from 15 s to 22 s (both of those: 50 k-points) on 16 vCPUs (AMD EPYC), summing to 6.6 min.", "r²SCAN+rVV10 relaxation in a fixed cell, 10 runs (30 atoms, spin-polarised): from 24 s (10 k-points, cell with vacuum, 6 steps) to 62 s (50 k-points, 11 steps) on 16 vCPUs, summing to 6.4 min.", "r²SCAN+rVV10 single point with band energies, 5 runs (30 atoms, spin-polarised, cell with vacuum): from 29 s (8 k-points, bands at 13 k-points) to 63 s (10 k-points, bands at 46 k-points) on 16 vCPUs (AMD EPYC), summing to 3.7 min.", "HSE06 single point with band energies (30 atoms, 6 k-points, bands at 4 k-points, spin-polarised, cell with vacuum): 64 s on 32 vCPUs (AMD EPYC).", "HSE06 single point with band energies (30 atoms, 30 k-points, bands at 2 k-points, spin-polarised): 71 s on 16 vCPUs (AMD EPYC).", "r²SCAN+rVV10+SOC single point with band energies (30 atoms, 8 k-points, bands at 13 k-points, cell with vacuum): 60 s on 16 vCPUs (AMD EPYC).", "Together these used 5.6 vCPU-hours."]}}